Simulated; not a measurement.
{"formula": "Yb2Ti2O7", "space_group": "Fd-3m", "property": "the elastic constants, and the bulk, shear and Young's moduli, in HSE06+D3", "method": {"name": "small strains in HSE06, starting from the crystal as relaxed in HSE06+D3", "program": "dft", "run_in": "HSE06+D3", "as_run": ["The DFT code strained the relaxed crystal in HSE06+D3. Its stresses aren't corrected for its coarse k-mesh, since r²SCAN may not hold this insulator's state."], "in_general": "The crystal is relaxed in HSE06, with D3 dispersion if its ground state is in HSE06+D3 or has layers, chains or molecules, and strained slightly along each independent direction, in its magnetic order. Each cell's atoms are relaxed on a coarse k-mesh, and r²SCAN's change of stress on a fine one corrects for that, except in magnetic, correlated or nearly gapless insulators. The moduli are Hill's means at 0 K. The DFT code relaxes the crystal and each strained cell's atoms, and gives the stresses. Our own scripts combine them and fit the constants."}, "notes": ["The DFT code strained the relaxed crystal in HSE06+D3. Its stresses aren't corrected for its coarse k-mesh, since r²SCAN may not hold this insulator's state."], "values": {"bulk_modulus_in_HSE06+D3_in_GPa": 221, "shear_modulus_in_HSE06+D3_in_GPa": 120, "Young's_modulus_in_HSE06+D3_in_GPa": 305}, "structure": {"origin_choice": 2, "cell": {"a": 9.927}, "sites": [["Yb", "16c", 0, 0, 0], ["Ti", "16d", 0.5, 0.5, 0.5], ["O", "8a", 0.125, 0.125, 0.125], ["O", "48f", 0.4184, 0.125, 0.125]], "relaxed_in": "HSE06+D3", "starting_structure": "a measured one from the Crystallography Open Database"}, "notes_on_the_results": {"notes": ["Elastic constants in GPa (atoms relaxed under strains of about 1%): C₁₁ = 396, C₁₂ = 133, C₄₄ = 113.", "A polycrystal, by Hill's mean: bulk modulus 221 GPa, shear modulus 120 GPa, Young's modulus 305 GPa, Poisson's ratio 0.27."]}, "run_times": {"this_calculation": ["HSE06+D3 relaxation in a fixed cell for the elastic constants, 3 runs (22 atoms, 3×3×3 k-mesh, spin-polarised): from 2.8 min (2 steps) to 15 min (6 steps) on 16 vCPUs, summing to 29 min."]}}